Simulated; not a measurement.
{"formula": "KNbPdTe3", "space_group": "P2_1/m", "property": "surface energy and work function", "of": {"face": "(0 0 1)", "termination": "Te, with Te at 0.17 Å and Nb at 0.61 Å beneath it as cut"}, "method": {"name": "r²SCAN+rVV10 on a slab", "program": "dft", "known_error": "In our r²SCAN tests, work functions were 0.2 eV too low on average and up to 0.7 (37 faces of 16 crystals), and five elements' mean surface energies within 21% of measurement; compounds' are untested."}, "notes": ["The surface stress is rough: in our test on one face of a metal, it went from 0.8 to 1.9 N/m with the mesh and the thickness.", "The cut breaks 5.8 K–Te (4.17 Å) and 5.8 Nb–Te (2.93 Å) bonds per nm², for the two new faces together.", "The slab is bare and stoichiometric. A learned potential (PET-OMat) chose its cut and starting positions, from which r²SCAN+rVV10 relaxed it. A reconstruction may have been missed, and no other thickness was tried.", "The values leave out spin–orbit coupling."], "caution": "Some of these results are doubtful; see the notes after them.", "values": {"surface_energy_J_per_m2": 0.39, "work_function_eV": 4.76, "tensile_surface_stress_averaged_over_directions_N_per_m": 0.8, "outer_atoms_move_out_from_slab_middle_A": {"Te": 0.32}}, "structure": {"cell": {"a": 8.687, "b": 3.936, "c": 10.664, "beta": 114.15}, "sites": [["K", "2e", 0.0178, 0.25, 0.2912], ["Pd", "2e", 0.5328, 0.25, 0.6137], ["Nb", "2e", 0.4639, 0.25, 0.1815], ["Te", "2e", 0.3319, 0.25, 0.8807], ["Te", "2e", 0.7001, 0.25, 0.4422], ["Te", "2e", 0.7818, 0.25, 0.8636]], "relaxed_in": "r²SCAN+rVV10", "starting_structure": "a calculated one from the Open Quantum Materials Database", "slab": {"atoms": 24, "thickness_A": 19.5, "surface_cell": {"a": 3.94, "b": 8.69, "gamma": 90.0}}}, "ground_state": {"method": "r²SCAN+rVV10", "program": "dft", "energy_above_hull_meV_per_atom": 0, "magnetic_order": "none"}, "notes_on_the_results": {"notes": ["The atoms of so soft a crystal can stay where the learned potential left them, with forces under the limit, so the outer atoms' moves are unsure.", "The remaining notes are on the crystal's structure and ground state.", "The ground state's bands, in r²SCAN+rVV10, touch or overlap only slightly, and that functional can close a real gap."]}, "run_times": {"this_property": ["The learned potential PET-OMat, first guess at the structure, which DFT may not use (12 atoms): 9 s on 4 vCPUs (AMD EPYC).", "The learned potential PET-OMat, screening and relaxations of candidate slabs, 3 runs (at most 112 atoms): from 37 s (1 face) to 2.8 min (13 faces) on 16 vCPUs, summing to 4.5 min.", "r²SCAN+rVV10 relaxation in a fixed cell, 3 runs (24 atoms, cell with vacuum): from 6.5 min (50 k-points, 7 steps) to 10 min (40 k-points, 7 steps) on 16 vCPUs, summing to 24 min.", "r²SCAN+rVV10 single point, 6 runs: from 63 s (12 atoms, 686 k-points) to 2.4 min (24 atoms, 84 k-points, cell with vacuum) on 16 vCPUs (AMD EPYC), summing to 9.8 min.", "Together these used 10 vCPU-hours.", "These runs were for 3 cuts of its faces together."]}}